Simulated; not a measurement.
{"formula": "Ni2Ge3O8", "space_group": "C2/m", "property": "infrared spectrum", "method": {"name": "r²SCAN+U (U = 2.4 eV on Ni), from the harmonic vibrations at Γ and the Born charges, with those charges from Berry phases, and with the electronic permittivity in HSE06", "program": "dft", "known_error": "In our tests of r²SCAN on 200 measured infrared and Raman lines of 41 crystals, half of the frequencies were within 1.6% and nine in ten within 7%, soft ones worst, but no intensity was compared with a measurement; none of those tests was on a magnet."}, "notes": ["By symmetry, the optical modes are 10Ag + 8Bg, seen in Raman spectra alone; and 7Au + 11Bu, seen in infrared spectra alone.", "Only a few kinds of bond are examined in naming a mode's motion, so it may also stretch others.", "The lines are at their harmonic, transverse frequencies. Stability away from Γ wasn't calculated. Intensities are areas, averaged over directions and for a mole of the formula as it's written. A relative one has the largest as 100, and is null where symmetry forbids the line. Brackets give the direction of the field that is absorbed. Only the main shares of the kinetic energy are given.", "The remaining notes are on the crystal's structure and ground state.", "In our tests on oxides of divalent Mn or Ni, the gap in r²SCAN with a U was mostly too narrow, by up to 1.8 eV.", "r²SCAN+U can choose the wrong magnetic order, or give one to a crystal that really has none."], "caution": "Some of these results are doubtful; see the notes after them.", "values": {"infrared_active_lines": 18, "strongest_line_cm-1": 449, "its_intensity_km_per_mol": 2441, "total_intensity_km_per_mol": 8221, "highest_polar_longitudinal_frequency_cm-1": 764, "lines": [{"frequency_cm-1": 164, "symmetry": "Bg", "relative_intensity": null, "raman_active": true, "kinetic_energy": "Ge 81%"}, {"frequency_cm-1": 179, "symmetry": "Ag", "relative_intensity": null, "raman_active": true, "kinetic_energy": "Ni 91%"}, {"frequency_cm-1": 187, "symmetry": "Au (∥ b)", "relative_intensity": 0, "raman_active": false, "kinetic_energy": "Ni 52%, Ge 40%"}, {"frequency_cm-1": 189, "symmetry": "Bu (⊥ b)", "relative_intensity": 3, "raman_active": false, "kinetic_energy": "Ge 75%, Ni 15%"}, {"frequency_cm-1": 209, "symmetry": "Ag", "relative_intensity": null, "raman_active": true, "kinetic_energy": "Ni 95%"}, {"frequency_cm-1": 216, "symmetry": "Bu (⊥ b)", "relative_intensity": 0, "raman_active": false, "kinetic_energy": "Ni 62%, Ge 29%"}, {"frequency_cm-1": 221, "symmetry": "Bg", "relative_intensity": null, "raman_active": true, "kinetic_energy": "Ge 67%, Ni 24%"}, {"frequency_cm-1": 257, "symmetry": "Au (∥ b)", "relative_intensity": 1, "raman_active": false, "kinetic_energy": "Ge 79%"}, {"frequency_cm-1": 258, "symmetry": "Bu (⊥ b)", "relative_intensity": 19, "raman_active": false, "kinetic_energy": "Ni 52%, Ge 26%, O 22%"}, {"frequency_cm-1": 288, "symmetry": "Bg", "relative_intensity": null, "raman_active": true, "kinetic_energy": "Ni 49%, Ge 28%, O 23%"}, {"frequency_cm-1": 306, "symmetry": "Ag", "relative_intensity": null, "raman_active": true, "kinetic_energy": "O 88%"}, {"frequency_cm-1": 327, "symmetry": "Bg", "relative_intensity": null, "raman_active": true, "kinetic_energy": "O 73%, Ni 16%"}, {"frequency_cm-1": 347, "symmetry": "Bu (⊥ b)", "relative_intensity": 39, "raman_active": false, "kinetic_energy": "O 81%, Ge 15%"}, {"frequency_cm-1": 378, "symmetry": "Bu (⊥ b)", "relative_intensity": 16, "raman_active": false, "kinetic_energy": "Ge 64%, O 34%"}, {"frequency_cm-1": 393, "symmetry": "Au (∥ b)", "relative_intensity": 5, "raman_active": false, "kinetic_energy": "O 96%", "motion": "stretches Ni–O"}, {"frequency_cm-1": 394, "symmetry": "Ag", "relative_intensity": null, "raman_active": true, "kinetic_energy": "Ge 74%, O 22%"}, {"frequency_cm-1": 398, "symmetry": "Bg", "relative_intensity": null, "raman_active": true, "kinetic_energy": "O 94%", "motion": "stretches Ge–O"}, {"frequency_cm-1": 429, "symmetry": "Bu (⊥ b)", "relative_intensity": 10, "raman_active": false, "kinetic_energy": "O 85%"}, {"frequency_cm-1": 446, "symmetry": "Bu (⊥ b)", "relative_intensity": 34, "raman_active": false, "kinetic_energy": "O 56%, Ge 38%"}, {"frequency_cm-1": 447, "symmetry": "Ag", "relative_intensity": null, "raman_active": true, "kinetic_energy": "O 94%"}, {"frequency_cm-1": 449, "symmetry": "Au (∥ b)", "relative_intensity": 100, "raman_active": false, "kinetic_energy": "O 76%, Ge 22%", "motion": "stretches Ge–O"}, {"frequency_cm-1": 479, "symmetry": "Bg", "relative_intensity": null, "raman_active": true, "kinetic_energy": "O 100%", "motion": "stretches Ge–O"}, {"frequency_cm-1": 482, "symmetry": "Au (∥ b)", "relative_intensity": 12, "raman_active": false, "kinetic_energy": "O 96%", "motion": "stretches Ge–O"}, {"frequency_cm-1": 505, "symmetry": "Ag", "relative_intensity": null, "raman_active": true, "kinetic_energy": "O 100%"}, {"frequency_cm-1": 539, "symmetry": "Bu (⊥ b)", "relative_intensity": 51, "raman_active": false, "kinetic_energy": "O 77%, Ge 21%", "motion": "stretches Ge–O"}, {"frequency_cm-1": 553, "symmetry": "Bg", "relative_intensity": null, "raman_active": true, "kinetic_energy": "O 95%", "motion": "stretches Ge–O"}, {"frequency_cm-1": 563, "symmetry": "Ag", "relative_intensity": null, "raman_active": true, "kinetic_energy": "O 88%", "motion": "stretches Ge–O"}, {"frequency_cm-1": 584, "symmetry": "Au (∥ b)", "relative_intensity": 2, "raman_active": false, "kinetic_energy": "O 93%", "motion": "stretches Ge–O"}, {"frequency_cm-1": 615, "symmetry": "Bu (⊥ b)", "relative_intensity": 5, "raman_active": false, "kinetic_energy": "O 93%", "motion": "stretches Ge–O"}, {"frequency_cm-1": 638, "symmetry": "Bg", "relative_intensity": null, "raman_active": true, "kinetic_energy": "O 98%", "motion": "stretches Ge–O"}, {"frequency_cm-1": 645, "symmetry": "Ag", "relative_intensity": null, "raman_active": true, "kinetic_energy": "O 100%", "motion": "stretches Ge–O"}, {"frequency_cm-1": 649, "symmetry": "Au (∥ b)", "relative_intensity": 4, "raman_active": false, "kinetic_energy": "O 97%", "motion": "stretches Ge–O"}, {"frequency_cm-1": 651, "symmetry": "Bu (⊥ b)", "relative_intensity": 30, "raman_active": false, "kinetic_energy": "O 83%, Ge 16%", "motion": "stretches Ge–O and Ni–O"}, {"frequency_cm-1": 699, "symmetry": "Ag", "relative_intensity": null, "raman_active": true, "kinetic_energy": "O 99%", "motion": "stretches Ge–O and Ni–O"}, {"frequency_cm-1": 704, "symmetry": "Bu (⊥ b)", "relative_intensity": 5, "raman_active": false, "kinetic_energy": "O 96%", "motion": "stretches Ge–O"}, {"frequency_cm-1": 768, "symmetry": "Ag", "relative_intensity": null, "raman_active": true, "kinetic_energy": "O 97%", "motion": "stretches Ge–O and Ni–O"}]}, "structure": {"cell": {"a": 9.603, "b": 5.705, "c": 4.893, "beta": 97.6}, "sites": [["Ni", "4i", 0.2898, 0, 0.9388], ["Ge", "2a", 0, 0, 0], ["Ge", "4h", 0, 0.2592, 0.5], ["O", "4i", 0.1002, 0, 0.3523], ["O", "4i", 0.3939, 0, 0.6176], ["O", "8j", 0.1152, 0.2269, 0.853]], "relaxed_in": "r²SCAN+U (U = 2.4 eV on Ni)", "starting_structure": "a calculated one from the Alexandria database"}, "ground_state": {"method": "r²SCAN+U", "program": "dft", "energy_above_hull_meV_per_atom": 78, "magnetic_order": "antiferromagnetic"}, "notes_on_the_results": {"notes": ["The field's k-mesh was a little too coarse. So HSE06's response is corrected by half of the change that PBEsol+U shows from that mesh to a converged one, since HSE06's electronic permittivity changed by about that share in our tests. Uncorrected, the mean electronic permittivity is 3.75. In our tests HSE06's electronic permittivity was 5% below the measured one in MnO, and 7 to 25% below PBEsol+U's in four oxides.", "The Born charges, as means over directions and each element's atoms, are 2.17 for Ni, 3.82 for Ge and −1.97 for O. A line's dipole needn't follow from the mean Born charges, since their principal values run from 2.80 to 4.47 for Ge and from −2.41 to −1.27 for O."]}, "run_times": {"this_property": ["r²SCAN+U finite-difference Γ-point phonons with their ground state (26 atoms, 36 k-points, spin-polarised): 25 min on 16 vCPUs (AMD EPYC).", "r²SCAN+U single point with Berry-phase polarisation, 15 runs (26 atoms, 60 k-points, spin-polarised): 3.0 to 16 min each on 4 vCPUs, summing to 98 min.", "r²SCAN+U single point with Berry-phase polarisation, 8 runs (26 atoms, 60 k-points, spin-polarised): 88 s to 2.5 min each on 16 vCPUs (AMD EPYC), summing to 16 min.", "r²SCAN+U single point with Berry-phase polarisation (26 atoms, 60 k-points, spin-polarised): 19 s on one H100 GPU.", "HSE06 single point (26 atoms, 12 k-points, spin-polarised): 35 s on 16 vCPUs (AMD EPYC).", "HSE06 DFPT permittivity and Born charges with their ground state (26 atoms, 12 k-points, spin-polarised): 24 min on 16 vCPUs (AMD EPYC).", "PBEsol+U single point, 2 runs (26 atoms, spin-polarised): 24 s (144 k-points) and 29 s (36 k-points) on 4 vCPUs.", "PBEsol+U single point with band energies (26 atoms, 144 k-points, bands at 102 k-points, spin-polarised): 23 s on 16 vCPUs (AMD EPYC).", "PBEsol+U single point with band energies (26 atoms, 144 k-points, bands at 6 k-points, spin-polarised): 75 s on 4 vCPUs (Intel Xeon Platinum 8488C).", "PBEsol+U DFPT permittivity and Born charges with their ground state (26 atoms, 12 k-points, spin-polarised): 6.0 min on 4 vCPUs (AMD EPYC 9R45).", "PBEsol+U DFPT permittivity and Born charges with their ground state (26 atoms, 75 k-points, 144-point k-mesh for the field's response in a reduced basis, spin-polarised): 5.8 min on 16 vCPUs (AMD EPYC).", "Together these used 26 vCPU-hours and 19 s of an H100."]}}